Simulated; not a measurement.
{"formula": "In3Sn3Se8", "space_group": "R-3m", "property": "optical response and colour of a metal", "method": {"name": "r²SCAN+rVV10", "program": "dft", "known_error": "In our tests on 21 metals, its reflectance near 633 nm missed the measured one by 4 percentage points in the median, but by 19 to 28 in copper, TiN and AuAl₂, and in an earlier test by 38 in VN."}, "notes": ["The spectrum is that of independent particles, without local fields or spin–orbit coupling. The free electrons' damping isn't calculated, but taken as 0.1 eV. The transitions between bands are smeared by 0.1 eV, and their lifetimes, which would smooth peaks and dips, are left out.", "A reflectance is a flat surface's at normal incidence, and the colour is that of its mirror reflection in daylight. They and ε are means over polarisations. The film is free-standing and has that mean ε, and the sunlight is AM1.5G. The sphere is far smaller than the wavelength, and a value for a range is a mean over photon energy. The dip is the lowest clear local minimum from 390 to 750 nm, and its place is only rough.", "The lowest plasmon is taken as the first energy at which ε₁ rises through zero with an ε₂ under 2, or under 5 if that zero is sharp. The strongest peak of energy loss can lie far higher."], "structure": {"cell": {"a": 8.093, "c": 21.034}, "sites": [["In", "3a", 0, 0, 0], ["In", "6c", 0, 0, 0.369], ["Sn", "9d", 0.5, 0, 0.5], ["Se", "6c", 0, 0, 0.2465], ["Se", "18h", 0.1581, 0.8419, 0.0801]], "relaxed_in": "r²SCAN+rVV10", "starting_structure": "a calculated one from the Alexandria database"}, "values": {"unscreened_plasma_energy_of_free_electrons_eV": 2.3, "least_unscreened_plasma_energy_over_polarisations_eV": 2.06, "polarisation_of_plasmon_and_onset": "along c", "lowest_plasmon_eV": 0.82, "interband_onset_eV": null, "width_of_clear_window_above_plasmon_eV": 0.0, "reflectance_percent": {"450 nm": 34, "550 nm": 32, "633 nm": 30, "650 nm": 30}, "permittivity_at_633_nm": {"ε1": 9.8, "ε2": 5.3}, "dip_in_reflectance": {"wavelength_nm": 440, "reflectance_percent": 34}, "interband_ε2": {"0.5 eV": 3.1, "0.75 eV": 0.69, "1 eV": 2.5, "1.25 eV": 3.7, "1.5 eV": 4.9, "2 eV": 5.3, "3 eV": 9.1, "5 eV": 12}, "colour_CIELAB": {"L*": 64, "a*": -3, "b*": -4, "C*": 5}, "sunlight_absorbed_by_an_opaque_piece_percent": 68, "daylight_through_a_10_nm_film_percent": 49, "width_of_hyperbolic_range_eV": 0.05, "absorption_of_a_small_sphere_in_water_um2_per_um3": {"400 to 700 nm": 7.9, "700 to 1350 nm": 3.8}, "mean_interband_ε2_from_800_to_2500_nm": 2.6}, "ground_state": {"method": "r²SCAN+rVV10", "program": "dft", "energy_above_hull_meV_per_atom": 108, "magnetic_order": "none"}, "notes_on_the_results": {"notes": ["The free electrons' plasma energy is 2.30 eV (2.1 across c and 2.7 along c). The plasmon is given for light polarised along c, where the crystal conducts best. With the transitions between bands, the lowest plasmon lies at 0.82 eV, where that polarisation's ε₁ rises through zero and ε₂, with the free electrons' part, is 2.4. With such a loss a zero counts only if its width is under a fifth of its energy, and this one's width is 0.11 eV, which depends on the assumed damping. By axis, the lowest plasmons are: 0.67 eV across c and 0.82 eV along c.", "Up to 8 eV, the mean ε₂ of the transitions between bands has a local peak of 13 at 4.0 eV. For light polarised along c, the ε₂ of the transitions between bands is already over 1 at 0.3 eV, the lowest energy that is looked at, so no onset is given. It is over 1 at the plasmon, so no clear window, in which it would stay under 1, opens there.", "At 633 nm, depending on the polarisation, it reflects 29% across c and 33% along c, a contrast of 3 points by the unrounded values.", "Between 0.5 and 5 eV, a small sphere of it in water absorbs with its most prominent peak at 0.61 eV, where its cross-section for each volume is 19 μm² per μm³ and ε is −3.0 + 2.3i for the polarisation that absorbs most. By 5 eV that cross-section has risen further, to 41. The sphere's plasmon needs ε₁ near −3.5 and a small ε₂.", "From 0.72 eV to 0.77 eV the crystal is hyperbolic: ε₁ is negative for one polarisation and positive for another, and in both larger in size than ε₂. The loss matters least at 0.75 eV, where ε is 2.9 + 1.8i across c and −3.4 + 2.2i along c. Its lower end is set by the positive ε₁, and just beyond it ε is 1.5 + 1.8i across c. Its upper end is set by the negative ε₁, and just beyond it ε is −1.8 + 2.2i along c."]}, "run_times": {"this_property": ["r²SCAN+rVV10 single point with independent-particle optics (14 atoms, 162 k-points, 81-point k-mesh for the optics, 215 bands, k·p interpolation between the k-points): 21 s on 16 vCPUs (AMD EPYC)."]}}